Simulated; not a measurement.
{"formula": "MgAu14Zn", "space_group": "P4/mmm", "property": "plasma frequency and Fermi velocity", "method": {"name": "r²SCAN", "program": "The DFT code and BoltzTraP2 26.3.1", "known_error": "In our tests on 28 metals, its plasma frequencies missed the measured ones by 13% in the median and were mostly too high, most of all in the magnets Fe and FeSn, at 1.7 and 2.6 times the measured."}, "notes": ["BoltzTraP2 interpolated the bands from 8832 irreducible k-points. The sums over the Fermi surface are at 300 K, without spin–orbit coupling. The plasma frequency is Drude's, unscreened. All electrons are taken to have one mean free path λ, which isn't calculated. Correlations that make electrons heavier are left out."], "values": {"plasma_frequency_eV": 7.34, "rms_fermi_velocity_1e5_m_per_s": 11.2, "resistivity_times_mean_free_path_1e-16_ohm_m2": 10.5, "lowest_plasma_frequency_eV": 7.19, "highest_plasma_frequency_eV": 7.42, "resistivity_times_mean_free_path_along_best_axis_1e-16_ohm_m2": 10.4, "resistivity_times_mean_free_path_along_worst_axis_1e-16_ohm_m2": 10.7}, "structure": {"cell": {"a": 5.788, "c": 8.236}, "sites": [["Mg", "1a", 0, 0, 0], ["Au", "1b", 0, 0, 0.5], ["Au", "1d", 0.5, 0.5, 0.5], ["Au", "2e", 0, 0.5, 0.5], ["Au", "2f", 0, 0.5, 0], ["Au", "8r", 0.2508, 0.2508, 0.2434], ["Zn", "1c", 0.5, 0.5, 0]], "relaxed_in": "r²SCAN", "starting_structure": "a calculated one from the Alexandria database"}, "ground_state": {"method": "r²SCAN", "program": "dft", "energy_above_hull_meV_per_atom": 11, "magnetic_order": "none"}, "notes_on_the_results": {"notes": ["The plasma frequency is 7.42 eV in the ab plane and 7.19 along c, with a root mean square of 7.34. On their own k-mesh, these sums have 0.28 states per eV and atom at the Fermi level.", "The resistivity times λ is 10.4 × 10⁻¹⁶ Ω m² in the ab plane and 10.7 along c, with a harmonic mean of 10.5."]}, "run_times": {"this_property": ["r²SCAN single point with band energies, 34 runs (16 atoms, 150 k-points): from 9 s (bands at 39 k-points) to 94 s (bands at 320 k-points) on 16 vCPUs, summing to 26 min.", "BoltzTraP2, band interpolation and Boltzmann transport, 5 runs (16 atoms, 8 bands): from 12 s (39 irreducible k-points) to 35 s (1,224 irreducible k-points) on 4 vCPUs (AMD EPYC), summing to 96 s.", "BoltzTraP2, band interpolation and Boltzmann transport, 2 runs (16 atoms, 8 bands): 62 s (3,300 irreducible k-points) and 6.5 min (8,832 irreducible k-points) on 32 vCPUs (Intel Xeon).", "Together these used 11 vCPU-hours."]}}